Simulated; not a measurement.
{"formula": "BaHf4S8", "space_group": "R-3m", "property": "relaxed structure and formation energy", "method": {"name": "r²SCAN+rVV10", "program": "dft"}, "notes": ["A learned potential took the relaxation's first steps, and DFT finished it. No distortion of lower symmetry was looked for, except any that an order of spins or orbitals brings, so the crystal may be unstable against one.", "The values with spin–orbit coupling rest on a further run, with no atom moved. All the others leave it out.", "The hull is built from a list of measured and predicted phases of these elements, in the same method. Most of those were relaxed by a learned potential and then loosely by DFT, which in a few left the potential's cell as it was.", "In our tests the cohesive energies of 22 transition metals missed by 0.4 eV per atom on average, and a compound carries its elements' errors in proportion.", "The states at the Fermi level are averaged over about 0.1 eV.", "A label such as Hf1 counts that element's sites, in the structure's order.", "The formation energy is relative to bcc Ba, hcp Hf and orthorhombic S₈.", "Our list of phases has no other structure of this formula, so none was compared."], "structure": {"cell": {"a": 7.202, "c": 22.577}, "sites": [["Ba", "3a", 0, 0, 0], ["Hf", "3b", 0, 0, 0.5], ["Hf", "9d", 0.5, 0, 0.5], ["S", "6c", 0, 0, 0.2316], ["S", "18h", 0.1649, 0.8351, 0.566]], "relaxed_in": "r²SCAN+rVV10", "before_relaxation": {"source": "a calculated one from the Alexandria database", "space_group": "R-3m", "cell": {"a": 7.228, "c": 23.017}, "sites": [["Ba", "3a", 0, 0, 0], ["Hf", "3b", 0, 0, 0.5], ["Hf", "9d", 0.5, 0, 0.5], ["S", "6c", 0, 0, 0.2306], ["S", "18h", 0.1652, 0.8348, 0.5653]]}}, "values": {"formation_energy_eV_per_atom": -1.927, "energy_above_hull_meV_per_atom": 12, "cohesive_energy_eV_per_atom": 6.05, "band_gap_eV": 0.0, "states_at_fermi_level_per_eV_per_atom": 0.32, "unenhanced_sommerfeld_coefficient_mJ_per_K2_per_mol_of_atoms": 0.75, "density_g_per_cm3": 5.44, "volume_Å3_per_atom": 26.0, "magnetic_order": "none", "formation_energy_with_spin_orbit_eV_per_atom": -1.924, "band_gap_with_spin_orbit_eV": 0.0, "states_at_fermi_level_with_spin_orbit_per_eV_per_atom": 0.32, "dimensions_of_bonding": 3, "is_polar": false, "nearest_neighbours_Å": {"Hf–S": 2.54, "Ba–S": 3.09}, "neighbours": {"Ba": "6 S at 3.09 Å", "Hf1": "6 S at 2.54 Å [HfS₆ octahedron]", "Hf2": "6 S (2 at 2.54 and 4 at 2.57 Å) [HfS₆ octahedron]", "S1": "3 Hf at 2.54 Å", "S2": "3 Hf (1 at 2.54 and 2 at 2.57 Å) and 1 Ba at 3.09 Å"}, "shortest_distances_of_other_pairs_Å": {"Hf–Hf": 3.6}, "lowest_mixture_of_other_formulas": [{"formula": "Hf5S8", "space_group": "R-3m", "share_of_atoms": 0.5, "formation_energy_eV_per_atom": -1.797, "structure_is_by_analogy": true}, {"formula": "BaHfS3", "space_group": "Pnma", "share_of_atoms": 0.385, "formation_energy_eV_per_atom": -2.164, "structure_is_from": "the Materials Project"}, {"formula": "HfS2", "space_group": "P-3m1", "share_of_atoms": 0.115, "formation_energy_eV_per_atom": -1.806, "structure_is_from": "the Materials Project"}], "energy_above_that_mixture_meV_per_atom": 12}, "notes_on_the_results": {"notes": ["Through its 6 S, Ba shares edges with 6 Hf, and corners with 6 Hf. Through its 6 S, Hf1 shares edges with 6 Hf, and corners with 6 Ba. Through its 6 S, Hf2 shares edges with 2 Ba and 6 Hf.", "The relaxed crystal is itself among the listed phases, one from Alexandria.", "No lower state came from starting with parallel or opposed spins."], "on_the_method": {"known_error": "On compounds with a large volume per atom in our tests, it missed measured formation enthalpies by 0.06 eV per atom and volumes by 1.7% on average. Its competing phases and elements may have used any of our builds. Put on one zero, their energies agreed within 0.13 meV per atom in nine of ten, but about one magnetic run in fifty ended in another state."}}, "run_times": {"relaxation_and_ground_state": ["The learned potential PET-MAD, first guess at the structure, which DFT may not use (13 atoms): 10 s on 4 vCPUs (Intel Xeon).", "r²SCAN+rVV10 single point, 3 runs (13 atoms): from 13 s (100 k-points, light settings) to 15 s (128 k-points, light settings) on 4 vCPUs (AMD EPYC), summing to 42 s.", "r²SCAN+rVV10 single point, 9 runs: from 9 s (13 atoms, 100 k-points, spin-polarised, light settings) to 21 s (26 atoms, 64 k-points, spin-polarised, light settings) on 16 vCPUs (AMD EPYC), summing to 1.8 min.", "r²SCAN+rVV10 relaxation (13 atoms, 100 k-points, 5 steps): 14 s on 16 vCPUs (AMD EPYC).", "r²SCAN+rVV10 single point with band energies (13 atoms, 196 k-points, bands at 90 k-points): 19 s on 16 vCPUs (AMD EPYC).", "r²SCAN+rVV10 single point with density of states (13 atoms, 4×4×4 k-mesh, 8×8×8 k-mesh for the density of states): 12 s on 16 vCPUs (AMD EPYC).", "r²SCAN+rVV10+SOC single point with density of states (13 atoms, 4×4×4 k-mesh, 8×8×8 k-mesh for the density of states): 31 s on 16 vCPUs (AMD EPYC).", "Together these used 53 vCPU-minutes."]}}